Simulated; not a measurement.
{"formula": "HfZrO4", "space_group": "I4_1md", "property": "refractive index and optical absorption", "method": {"name": "r²SCAN by independent particles, moved to HSE06's gap, without excitons, local fields, phonons or spin–orbit coupling", "program": "dft", "known_error": "In our tests on 54 crystals with direct gaps over 1.2 eV, it missed the refractive index measured below the gap by 3% on average, while Abbe numbers were about a quarter too high, and absorption near the edge was often only half the measured."}, "notes": ["The remaining notes are on the crystal's structure and ground state.", "The gap in r²SCAN is typically 20 to 30% too narrow, by our tests."], "values": {"refractive_index_at_long_wavelengths": 2.13, "electronic_permittivity": 4.54, "refractive_index_at_589_nm": 2.17, "refractive_index_at_589_nm_by_polarisation": {"across c": 2.2, "along c": 2.1}, "birefringence_at_long_wavelengths": 0.096, "birefringence_at_589_nm": 0.103, "abbe_number": 45, "onset_of_direct_absorption_at_1_per_μm_eV": 6.01, "onset_above_band_gap_eV": 0.08, "onset_of_direct_absorption_at_10_per_μm_eV": 6.25, "direct_absorption_at_589_nm_per_μm": 0, "efficiency_of_an_ideal_solar_cell_0.5_μm_thick_by_direct_absorption_percent": 0.0}, "structure": {"cell": {"a": 7.178, "c": 10.43}, "sites": [["Hf", "8b", 0, 0.2502, 0], ["Zr", "8b", 0, 0.2498, 0.499], ["O", "4a", 0, 0, 0.0969], ["O", "4a", 0, 0, 0.3484], ["O", "4a", 0, 0, 0.5986], ["O", "4a", 0, 0, 0.8471], ["O", "16c", 0.2482, 0.2511, 0.1512]], "relaxed_in": "r²SCAN", "starting_structure": "a calculated one from the Materials Project"}, "ground_state": {"method": "r²SCAN", "program": "dft", "energy_above_hull_meV_per_atom": 37, "magnetic_order": "none"}, "notes_on_the_results": {"notes": ["Every transition is moved up by 1.11 eV, which makes the least direct gap 6.01 eV, as in HSE06. The band gap in HSE06 is 5.93 eV, and without phonons nothing is absorbed between the two.", "The transition across r²SCAN's least direct gap, at Γ, is allowed: its Kane energy 2|p|²/m is 4.24 eV, as a mean over polarisations (6.4 across c and 0.00 along c). That is summed over the 2 transitions within about 0.03 eV of the lowest.", "Some polarisation reaches 1 per μm at 6.01 eV, and at 6.39 eV all of them do, a spread of 0.38 eV. By axis, it is first reached at 6.01 eV across c and 6.39 eV along c.", "Up to 13 eV, the mean ε₂, smoothed, has peaks of 6.4 at 7.9 eV and 9.3 at 9.6 eV.", "The onsets share the error of HSE06's gap. In our tests on crystals other than halides to which it gave 4 to 6 eV, HSE06 missed 14 measured band gaps by 0.4 eV on average, nearly always too narrow, and 28 edges of absorption by as much, either way.", "The remaining notes are on the crystal's structure and ground state.", "The crystal's relaxation began in space group Cm with 24 atoms in the primitive cell, and ended within 0.03 Å of the higher symmetry of space group I4_1md."]}, "run_times": {"this_property": ["HSE06 single point with band energies (24 atoms, 24 k-points, bands at 6 k-points): 63 s on 16 vCPUs (AMD EPYC).", "r²SCAN single point with independent-particle optics, 2 runs (24 atoms, 72 k-points): 66 s (1 k-point for the optics, 82 empty bands) and 19 min (103 empty bands) on 4 vCPUs (AMD EPYC).", "Together these used 96 vCPU-minutes."]}}